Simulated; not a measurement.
{"formula": "InAs", "crystal": "InAs", "space_group": "F-43m", "property": "how much a point defect lowers the lattice thermal conductivity", "of": {"defect": "Si between the atoms", "charge": 2, "unpaired_electrons": 0, "masses_amu": {"Si": 28.1}, "1e20_per_cm3_as_percent_of_the_atoms": 0.29}, "series": ["Defects between the atoms in InAs, at a charge of +2, as scatterers of heat", "Si between the atoms in InAs, at each charge, as a scatterer of heat", "Si between the atoms in different crystals, at a charge of +2, as a scatterer of heat"], "method": {"programs": "VASP 6.6.1 for the forces, phono3py 4.13 for three-phonon scattering and the Boltzmann equation, FourPhonon 1.3 for four-phonon scattering, and our own scripts for the sum over the three lowest branches, isotope scattering (by Tamura's formula), relaxations, force constants and T-matrix", "steps": ["The defect's spin and starting structure were taken from a separate search of ours in VASP, among several structures. By that search's energies in r²SCAN+rVV10, set against HSE06's band edges, this is its stable charge for Fermi levels from 0 to 0.42 eV above the valence-band top, in a gap of 0.43 eV.", "It was relaxed in r²SCAN in supercells of 64 and 216 sites, and from r²SCAN's structure in HSE06 and in PBEsol in 64, each at that method's own lattice constants, in a uniform background charge. Since one k-point can distort a defect in the small supercell, r²SCAN relaxed it there with 4 symmetric ones, and the force that one alone then leaves was taken out of the other two methods' relaxations. Its distances and stretching constants are given for the large supercell in r²SCAN, and for the small one in the other two.", "In each of those, force constants were calculated for the guest and its first neighbours, and for any far-moved or spin-bearing atoms and their neighbours, by moves of ±0.02 Å, with symmetry used for equivalent atoms. HSE06 and PBEsol take the change from the small supercell to the large one from r²SCAN. Further out, to about 12 Å, the change in the force constants comes from the defect's strain and the pure crystal's third-order constants.", "Each phonon's rate of scattering is the T-matrix's, which holds to all orders for one defect in an endless crystal (after Mingo and others, 2010). It's averaged over the defect's orientations, multiplied by the concentration, and added to the phonon's other rates. A rate that is given for a frequency is a weighted mean over the phonons within about 12% of it, each scaled to it as the fourth power (or within about 20% and as the square, for the pure crystal's). So near a sharp resonance it can be far from the rate at that very frequency. Mass and bonds interfere, so their separate parts don't add up to the whole. A resonance here is a frequency at which one scattering channel's phase shift rises through an odd multiple of π/2, where that channel scatters as strongly as it can. It may be sharp or very broad, and is counted only if the shift goes on by at least 0.1π before it falls back. The shifts are found with the crystal's spectrum smoothed over about 0.2% of its highest frequency, so a resonance that needs a sharper feature of that spectrum, such as a flat band's edge, isn't counted. In 200 tests on coarser grids of frequencies and wavevectors, 96% gave the same result within 3%. In the others the lowest resonance moved by up to 60%, or was found on only one grid.", "The pure crystal was relaxed in each method, at 0 K and with no thermal expansion. HSE06's was relaxed in r²SCAN with the hybrid's change in the forces and stress added, as found in a supercell of 64 atoms.", "Its harmonic force constants come from moving each atom by ±0.02 Å, in r²SCAN in a supercell of 216 atoms. HSE06's and PBEsol's are those, plus the method's own difference from r²SCAN in 64 atoms. Each supercell has one k-point, away from Γ, and a cutoff of 420 eV. The host's In has its d shell in the PAW core. The dipoles' long-range part has VASP's Born charges in PBEsol, and the electronic permittivity in HSE06 from our DFT code. It's multiplied by 1.01 in HSE06 and 0.86 in PBEsol, as fitted to their distant force constants.", "Its third- and fourth-order constants were fitted to the forces in small, randomly shaken supercells, in r²SCAN and in PBEsol. HSE06 has no fit of its own. It takes r²SCAN's, with the third order multiplied by 1.03, the ratio of the two methods' cubic forces in one shaken supercell.", "The conductivity is the lattice's alone, with three-phonon, four-phonon and natural isotope scattering, and is a mean over directions unless one is named. Relaxation times were summed over a mesh of 29,791 wavevectors, except in the three lowest branches, which our own script summed over 6,000 distinct ones that crowd towards Γ. There the three- and four-phonon rates are interpolated, with the three-phonon ones near Γ calculated on meshes two and four times as fine. For longer waves than were calculated, both are taken to fall as the square of the frequency. What the full solution of the Boltzmann equation adds to the relaxation times' result was taken from a mesh of 9,261 wavevectors, and the tunnelling between branches was added."], "known_error": "This method missed our pass mark against measurements at 300 K. For 11 impurities that give few free carriers, r²SCAN's added thermal resistivity is typically off by a factor of 1.6, either way, where the mark was 1.5. The worst three are off by 2.5 to 3, and the conductivity itself typically by 22%. Of 21 pairs of their samples that differ clearly, 15 are in the right order. A twelfth impurity gave no result. No interstitial is in that check. It's much worse for dopants that give free carriers. For five in Si, 3C-SiC and GaN, the measured added resistivity is typically four times r²SCAN's, and can be far more, probably because the carriers' own scattering is left out. So these values aren't those of a crystal with that many free carriers. The change in the force constants is cut off beyond the nearest atoms, in every method alike. Against r²SCAN's own forces for a frozen sound wave, on ten dopants, that put the bonds' part of the scattering off by about 10% in the middle of the acoustic band, and by a typical factor of 1.5 (2.7 at worst) at the lowest frequencies tested, either way. Against published calculations of 12 defects, r²SCAN's added resistivity is within 40% for nine. For three shallow dopants it's about two to four times smaller than theirs, which we haven't explained."}, "results": {"r²SCAN": {"mean_conductivity_at_300_K_without_free_carriers_W_per_m_K": {"pure": 25.3, "1e17 per cm³": 25.3, "1e18 per cm³": 25.1, "1e19 per cm³": 23.4, "1e20 per cm³": 16.7, "1e21 per cm³": 9.11}, "defects_per_cm3_that_lower_it_by": {"a tenth": 1.4e+19, "half": 3e+20}, "with_1e20_defects_per_cm3": {"fall_at_300_K_percent": 34, "added_thermal_resistivity_at_300_K_m_K_per_kW": 20, "conductivity_at_300_K_with_part_of_the_scattering_W_per_m_K": {"the change of the bonds alone, as if the guest had no mass": 16.9}, "other_conductivities_W_per_m_K": {"at 200 K": {"pure": 42.9, "with_defects": 24.5}, "at 400 K": {"pure": 17.5, "with_defects": 12.6}, "at 600 K": {"pure": 10.3, "with_defects": 8.3}, "with boundaries that limit free paths to 20 nm, at 300 K": {"pure": 3.37, "with_defects": 2.46}, "with boundaries that limit free paths to 100 nm, at 300 K": {"pure": 7.73, "with_defects": 4.8}, "with boundaries that limit free paths to 1000 nm, at 300 K": {"pure": 16.4, "with_defects": 9.78}}, "below_which_half_of_the_heat_is_carried_by_relaxation_times_at_300_K": {"frequency_THz": {"pure": 1.1}, "free_path_nm": {"pure": 420}}, "mean_scattering_rates_of_phonons_at_300_K_per_ns": {"0.5 THz": {"by_the_defects": 0.027, "by_their_bonds_alone": 0.021, "in_the_pure_crystal": 2.8}, "1 THz": {"by_the_defects": 2.0, "by_their_bonds_alone": 1.7, "in_the_pure_crystal": 5.0}, "1.5 THz": {"by_the_defects": 51, "by_their_bonds_alone": 50, "in_the_pure_crystal": 29}, "2 THz": {"by_the_defects": 86, "by_their_bonds_alone": 86, "in_the_pure_crystal": 100}}}, "lowest_resonance": {"frequency_THz": 2.3}, "the_guest's_neighbours": [{"to": "3 As", "distance_Å": 2.58, "stretching_constant_eV_per_Å2": 1.7}, {"to": "1 As", "distance_Å": 2.59, "stretching_constant_eV_per_Å2": 1.7}, {"to": "6 In", "distance_Å": 3.24, "stretching_constant_eV_per_Å2": 1.7}], "principal_stiffnesses_against_moving_that_atom_alone_eV_per_Å2": {"Si": [5.1, 5.1, 5.1]}}, "HSE06": {"mean_conductivity_at_300_K_without_free_carriers_W_per_m_K": {"pure": 28.4, "1e17 per cm³": 28.4, "1e18 per cm³": 28.2, "1e19 per cm³": 26.3, "1e20 per cm³": 18.9, "1e21 per cm³": 10.3}, "defects_per_cm3_that_lower_it_by": {"a tenth": 1.4e+19, "half": 3.1e+20}, "with_1e20_defects_per_cm3": {"fall_at_300_K_percent": 33, "added_thermal_resistivity_at_300_K_m_K_per_kW": 18, "conductivity_at_300_K_with_part_of_the_scattering_W_per_m_K": {"the change of the bonds alone, as if the guest had no mass": 19.2}, "other_conductivities_W_per_m_K": {"at 200 K": {"pure": 47.7, "with_defects": 27.8}, "at 400 K": {"pure": 19.9, "with_defects": 14.4}, "at 600 K": {"pure": 11.9, "with_defects": 9.48}, "with boundaries that limit free paths to 20 nm, at 300 K": {"pure": 3.5, "with_defects": 2.55}, "with boundaries that limit free paths to 100 nm, at 300 K": {"pure": 8.21, "with_defects": 5.1}, "with boundaries that limit free paths to 1000 nm, at 300 K": {"pure": 18.0, "with_defects": 10.8}}, "below_which_half_of_the_heat_is_carried_by_relaxation_times_at_300_K": {"frequency_THz": {"pure": 1.1}, "free_path_nm": {"pure": 470}}, "mean_scattering_rates_of_phonons_at_300_K_per_ns": {"0.5 THz": {"by_the_defects": 0.02, "by_their_bonds_alone": 0.016, "in_the_pure_crystal": 2.5}, "1 THz": {"by_the_defects": 1.3, "by_their_bonds_alone": 1.2, "in_the_pure_crystal": 4.1}, "1.5 THz": {"by_the_defects": 40, "by_their_bonds_alone": 38, "in_the_pure_crystal": 23}, "2 THz": {"by_the_defects": 89, "by_their_bonds_alone": 89, "in_the_pure_crystal": 88}}}, "lowest_resonance": {"frequency_THz": 2.4}, "the_guest's_neighbours": [{"to": "4 As", "distance_Å": 2.59, "stretching_constant_eV_per_Å2": 1.7}, {"to": "6 In", "distance_Å": 3.2, "stretching_constant_eV_per_Å2": 1.9}], "principal_stiffnesses_against_moving_that_atom_alone_eV_per_Å2": {"Si": [5.3, 5.3, 5.3]}}, "PBEsol": {"mean_conductivity_at_300_K_without_free_carriers_W_per_m_K": {"pure": 21.6, "1e17 per cm³": 21.5, "1e18 per cm³": 21.4, "1e19 per cm³": 20.0, "1e20 per cm³": 14.5, "1e21 per cm³": 8.01}, "defects_per_cm3_that_lower_it_by": {"a tenth": 1.5e+19, "half": 3.3e+20}, "with_1e20_defects_per_cm3": {"fall_at_300_K_percent": 33, "added_thermal_resistivity_at_300_K_m_K_per_kW": 23, "conductivity_at_300_K_with_part_of_the_scattering_W_per_m_K": {"the change of the bonds alone, as if the guest had no mass": 14.7}, "other_conductivities_W_per_m_K": {"at 200 K": {"pure": 37.1, "with_defects": 21.5}, "at 400 K": {"pure": 14.6, "with_defects": 10.7}, "at 600 K": {"pure": 8.51, "with_defects": 6.99}, "with boundaries that limit free paths to 20 nm, at 300 K": {"pure": 3.21, "with_defects": 2.34}, "with boundaries that limit free paths to 100 nm, at 300 K": {"pure": 7.06, "with_defects": 4.47}, "with boundaries that limit free paths to 1000 nm, at 300 K": {"pure": 14.2, "with_defects": 8.66}}, "below_which_half_of_the_heat_is_carried_by_relaxation_times_at_300_K": {"frequency_THz": {"pure": 1.0}, "free_path_nm": {"pure": 360}}, "mean_scattering_rates_of_phonons_at_300_K_per_ns": {"0.5 THz": {"by_the_defects": 0.037, "by_their_bonds_alone": 0.028, "in_the_pure_crystal": 3.2}, "1 THz": {"by_the_defects": 4.1, "by_their_bonds_alone": 3.6, "in_the_pure_crystal": 7.5}, "1.5 THz": {"by_the_defects": 65, "by_their_bonds_alone": 65, "in_the_pure_crystal": 40}, "2 THz": {"by_the_defects": 78, "by_their_bonds_alone": 78, "in_the_pure_crystal": 110}}}, "lowest_resonance": {"frequency_THz": 2.2}, "the_guest's_neighbours": [{"to": "4 As", "distance_Å": 2.59, "stretching_constant_eV_per_Å2": 1.9}, {"to": "6 In", "distance_Å": 3.21, "stretching_constant_eV_per_Å2": 1.7}], "principal_stiffnesses_against_moving_that_atom_alone_eV_per_Å2": {"Si": [5.2, 5.2, 5.2]}}}, "agreement": "At 300 K, 1e20 of these defects per cm³ lower the mean conductivity by 34% in r²SCAN, 33% in HSE06 and 33% in PBEsol. So the methods roughly agree on the added resistivity, whose largest value is 1.28 times the smallest. The lowest resonance is at 2.3 THz in r²SCAN, 2.4 THz in HSE06 and 2.2 THz in PBEsol.", "structure": {"host": {"cell_in_Å": {"r²SCAN": {"a": 6.131}, "HSE06": {"a": 6.109}, "PBEsol": {"a": 6.123}}, "sites_in_r²SCAN": [["In", "4a", 0.0, 0.0, 0.0], ["As", "4c", 0.25, 0.25, 0.25]], "starting_structure": "a measured one from the Crystallography Open Database"}, "the_guest's_place_in_r²SCAN_as_fractions_of_the_cell": [0.0, 0.0, 0.5], "nearby_atoms_in_r²SCAN_in_Å_from_the_guest_with_x_along_a_and_y_in_the_plane_of_a_and_b": [["Si", 0.0, 0.0, 0.0], ["As", -1.49, 1.5, 1.49], ["As", 1.5, -1.49, 1.49], ["As", -1.49, -1.49, -1.5], ["As", 1.5, 1.5, -1.5], ["In", 0.0, 0.0, 3.23], ["In", -3.23, 0.0, 0.0], ["In", 0.0, -3.23, 0.0], ["In", 0.01, 3.24, -0.01], ["In", 3.24, 0.01, -0.01], ["In", 0.01, 0.01, -3.24]]}, "notes": {"on all the methods": ["These values are for this defect alone, spread at random, with no clusters or precipitates. The higher concentrations may be far more than the crystal can dissolve.", "A charged defect comes with free carriers or with other defects that balance its charge, and their own scattering is left out, as is any heat that carriers conduct. For a shallow dopant, the free carriers can scatter more than the dopant does.", "The charge's pull on the ions is included only within the supercell. In 16 tests in r²SCAN, carrying it on to 11 Å by Coulomb's law typically raised the added resistivity by about 10% (from −4 to +21%), so it's probably a little low here, unless other charges screen that pull. The rates at the lowest frequencies typically rose by half, and at most nearly threefold, while some others fell. In 56 more tests it moved the lowest resonance by over 10% in about a tenth, and at most by a factor of two.", "Spin–orbit coupling is left out.", "In r²SCAN, the added resistivity at 1e20 per cm³ changes by 1.8% without the finest mesh of wavevectors, by relaxation times.", "The pure crystal's band gap closes, or nearly so, at Γ in r²SCAN and PBEsol. The supercells' k-points avoid Γ, and have a gap.", "The pure crystal's own force constants and scattering rates were calculated once beforehand, in 125 core-hours, which the runs below leave out.", "VASP prints its BRMIX warning once in a charged cell's first, rough run, since that starts from neutral atoms' density. That one is harmless."], "on PBEsol": ["Left free, it lost some of the symmetry of r²SCAN's structure in the small supercell, but gained under 1 meV by that. The single k-point lacks that symmetry too and is the likely cause, so it was relaxed again with the symmetry held, and that is the structure used."]}, "run_times": ["r²SCAN relaxation in VASP, 3 runs (65 to 217 atoms): 491 to 1,773 s each on 32 vCPUs (AMD EPYC).", "r²SCAN relaxation in VASP (65 atoms): 63 s on 16 vCPUs (AMD EPYC).", "r²SCAN force constants in VASP (65 atoms): 990 s on 16 vCPUs (AMD EPYC).", "the change in the force constants, and the supercell's stability, 4 runs: 2 to 3 s each on 4 vCPUs (AMD EPYC).", "r²SCAN force constants in VASP, 3 runs (217 atoms): 1,386 to 1,567 s each on 32 vCPUs (AMD EPYC, Intel Xeon).", "the T-matrix, and the Boltzmann equation in phono3py, 3 runs: 283 to 431 s each on 16 vCPUs (AMD EPYC, Intel Xeon).", "the scattering's phase shifts, for any resonances, 3 runs: 81 to 91 s each on 16 vCPUs (AMD EPYC, Intel Xeon).", "HSE06 relaxation in VASP (65 atoms): 433 s on 16 vCPUs (AMD EPYC).", "HSE06 force constants in VASP (65 atoms): 1,826 s on 16 vCPUs (AMD EPYC).", "PBEsol relaxation in VASP, 2 runs (65 atoms): 101 to 130 s each on 16 vCPUs (AMD EPYC, Intel Xeon).", "PBEsol force constants in VASP (65 atoms): 274 s on 16 vCPUs (AMD EPYC)."]}